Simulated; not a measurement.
{"formula": "Ca3Ti2O7", "space_group": "Pbcn", "property": "refractive index and optical absorption", "method": {"name": "r²SCAN by independent particles, moved to HSE06's gap, without excitons, local fields, phonons or spin–orbit coupling", "program": "dft", "known_error": "In our tests on 54 crystals with direct gaps over 1.2 eV, it missed the refractive index measured below the gap by 3% on average, while Abbe numbers were about a quarter too high, and absorption near the edge was often only half the measured."}, "notes": ["The onsets share the error of HSE06's gap. In our tests on 35 oxides of early transition metals to which it gave over 4 eV, HSE06's gap was always wider than the measured one, mostly an edge of absorption, by 1.0 eV on average.", "Coordinates of k are in the reciprocal axes of the conventional cell.", "The remaining notes are on the crystal's structure and ground state.", "The gap in r²SCAN is typically 20 to 30% too narrow, by our tests."], "structure": {"cell": {"a": 19.368, "b": 5.44, "c": 5.439}, "sites": [["Ca", "4c", 0, 0.245, 0.25], ["Ca", "8d", 0.1874, 0.2598, 0.2068], ["Ti", "8d", 0.0998, 0.2521, 0.7318], ["O", "4c", 0, 0.8155, 0.25], ["O", "8d", 0.0857, 0.4633, 0.0376], ["O", "8d", 0.1111, 0.04, 0.4594], ["O", "8d", 0.1978, 0.3119, 0.7671]], "relaxed_in": "r²SCAN", "starting_structure": "a calculated one from the Open Quantum Materials Database"}, "values": {"refractive_index_at_long_wavelengths": 2.1, "electronic_permittivity": 4.41, "refractive_index_at_589_nm": 2.16, "refractive_index_at_589_nm_by_polarisation": {"along a": 2.19, "along b": 2.17, "along c": 2.14}, "birefringence_at_long_wavelengths": 0.044, "birefringence_at_589_nm": 0.048, "abbe_number": 24, "onset_of_direct_absorption_at_1_per_μm_eV": 4.31, "onset_above_band_gap_eV": 0.18, "onset_of_direct_absorption_at_10_per_μm_eV": 4.71, "direct_absorption_at_589_nm_per_μm": 0, "efficiency_of_an_ideal_solar_cell_0.5_μm_thick_by_direct_absorption_percent": 0.0}, "measured": ["Measured on Ca3Ti2O7 (Cmc21): refractive index 2.16 (at 589 nm, least principal value).", "Measured on Ca3Ti2O7 (Cmc21): refractive index 2.22 (at 589 nm, in the basal plane).", "Measured on Ca3Ti2O7 (Cmc21): refractive index 2.16 (at 589 nm, along c).", "Measured on Ca3Ti2O7 (Cmc21): refractive index 2.22 (at 589 nm, greatest principal value, annealed at 1200 C).", "Measured on Ca3Ti2O7 (Cmc21): refractive index 2.22 (at 589 nm, greatest principal value)."], "ground_state": {"method": "r²SCAN", "program": "dft", "energy_above_hull_meV_per_atom": 13, "magnetic_order": "none"}, "notes_on_the_results": {"notes": ["Every transition is moved up by 1.14 eV, which makes the least direct gap 4.22 eV, as in HSE06. The band gap in HSE06 is 4.14 eV, and without phonons nothing is absorbed between the two.", "The transition across r²SCAN's least direct gap, at a point near k = (0.4, 0, 0), is weak: its Kane energy 2|p|²/m is 0.07 eV, as a mean over polarisations (0.01 along a, 0.00 along b and 0.20 along c). Several states lie at each end, and the Kane energy is summed over those at one end. The first transition at that point whose mean Kane energy is 1 eV or more lies 0.47 eV higher.", "Some polarisation reaches 1 per μm at 4.27 eV, and at 4.60 eV all of them do, a spread of 0.34 eV. By axis, it is first reached at 4.60 eV along a, 4.34 eV along b and 4.27 eV along c.", "Up to 11 eV, the mean ε₂, smoothed by 0.1 eV, has peaks of 6.9 at 6.0 eV, 4.1 at 7.3 eV and 5.7 at 9.5 eV."]}, "run_times": {"this_property": ["HSE06 single point with band energies (48 atoms, 18 k-points, bands at 8 k-points): 49 s on 32 vCPUs (AMD EPYC).", "r²SCAN single point with independent-particle optics (48 atoms, 32 k-points, 16-point k-mesh for the optics, 422 bands, k·p interpolation between the k-points): 70 s on 16 vCPUs (AMD EPYC).", "r²SCAN single point with independent-particle optics (48 atoms, 32 k-points, 1 k-point for the optics, 171 empty bands): 33 s on 16 vCPUs (AMD EPYC).", "Together these used 54 vCPU-minutes."]}}